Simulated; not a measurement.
{"formula": "Mg4Ga5Sn", "space_group": "P4/mmm", "property": "optical response and colour of a metal", "method": {"name": "r²SCAN", "program": "dft", "known_error": "In our tests on 21 metals, its reflectance near 633 nm missed the measured one by 4 percentage points in the median, but by 19 to 28 in copper, TiN and AuAl₂, and in an earlier test by 38 in VN."}, "notes": ["The spectrum is that of independent particles, without local fields or spin–orbit coupling. The free electrons' damping isn't calculated, but taken as 0.1 eV. The transitions between bands are smeared by 0.1 eV, and their lifetimes, which would smooth peaks and dips, are left out.", "A reflectance is a flat surface's at normal incidence, and the colour is that of its mirror reflection in daylight. They and ε are means over polarisations. The film is free-standing and has that mean ε, and the sunlight is AM1.5G. The sphere is far smaller than the wavelength, and a value for a range is a mean over photon energy. The dip is the lowest clear local minimum from 390 to 750 nm, and its place is only rough.", "The lowest plasmon is taken as the first energy at which ε₁ rises through zero with an ε₂ under 2, or under 5 if that zero is sharp. The strongest peak of energy loss can lie far higher. Over 8 eV ε₁ often grazes zero, so the plasmon can be many eV wide, and another zero could have counted. Its energy hasn't been tested against measurement."], "caution": "The crystal's structure or ground state is in some doubt; see the notes after the results.", "structure": {"cell": {"a": 3.116, "c": 20.044}, "sites": [["Mg", "2g", 0, 0, 0.0966], ["Mg", "2g", 0, 0, 0.2885], ["Ga", "1c", 0.5, 0.5, 0], ["Ga", "2h", 0.5, 0.5, 0.193], ["Ga", "2h", 0.5, 0.5, 0.387], ["Sn", "1b", 0, 0, 0.5]], "relaxed_in": "r²SCAN", "starting_structure": "a calculated one from the Alexandria database"}, "values": {"unscreened_plasma_energy_of_free_electrons_eV": 8.31, "least_unscreened_plasma_energy_over_polarisations_eV": 6.99, "polarisation_of_plasmon_and_onset": "across c", "lowest_plasmon_eV": 13.15, "interband_onset_eV": null, "reflectance_percent": {"450 nm": 85, "550 nm": 85, "633 nm": 83, "650 nm": 84}, "permittivity_at_633_nm": {"ε1": -34, "ε2": 24}, "dip_in_reflectance": {"wavelength_nm": 630, "reflectance_percent": 83}, "interband_ε2": {"0.5 eV": 172, "0.75 eV": 81, "1 eV": 45, "1.25 eV": 34, "1.5 eV": 34, "2 eV": 23, "3 eV": 7.8, "5 eV": 1.7}, "plasmonic_quality_−ε1/ε2_at_633_nm": 1.4, "colour_CIELAB": {"L*": 94, "a*": -2, "b*": 0, "C*": 2}, "sunlight_absorbed_by_an_opaque_piece_percent": 13, "daylight_through_a_10_nm_film_percent": 13, "width_of_hyperbolic_range_eV": 0.0, "absorption_of_a_small_sphere_in_water_um2_per_um3": {"400 to 700 nm": 5.7, "700 to 1350 nm": 1.1}, "mean_interband_ε2_from_800_to_2500_nm": 62}, "ground_state": {"method": "r²SCAN", "program": "dft", "energy_above_hull_meV_per_atom": 132, "magnetic_order": "none"}, "notes_on_the_results": {"notes": ["The free electrons' plasma energy is 8.31 eV (8.9 across c and 7.0 along c). The plasmon is given for light polarised across c, where the crystal conducts best. With the transitions between bands, the lowest plasmon lies at 13.15 eV, where that polarisation's ε₁ rises through zero and ε₂, with the free electrons' part, is 0.08.", "For light polarised across c, the ε₂ of the transitions between bands is already over 1 at 0.3 eV, the lowest energy that is looked at, so no onset is given. A clear window, in which it stays under 1 just above the plasmon, is looked for only where the plasmon lies under 5 eV.", "The absorption of a small sphere of it in water has no strong, clear peak between 0.5 and 5 eV, but rises to 55 μm² per μm³ by 5 eV. The sphere's plasmon needs ε₁ near −3.5 and a small ε₂.", "The remaining notes are on the crystal's structure and ground state.", "The crystal's relaxation moved far from the starting structure."]}, "run_times": {"this_property": ["r²SCAN single point with independent-particle optics (10 atoms, 392 k-points, 121 bands, k·p interpolation between the k-points): 2.5 min on 4 vCPUs (AMD EPYC)."]}}